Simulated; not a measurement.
{"formula": "C12H16N2O4S2", "space_group": "P2_1", "property": "orbital make-up of the electronic states", "method": {"name": "r²SCAN+rVV10, with Löwdin's projections of the states", "program": "our DFT code", "known_error": "In our tests on 61 crystals, our DFT code and VASP agreed within 0.05 eV on a centre and 1 point on a share nine times in ten, but another choice of orbitals often changes a share by 10 to 60% of itself, and typically moves a centre by 0.1 eV, or by 0.3 for an early metal's d and 0.7 for a metal's p."}, "notes": ["Our DFT code projects the states on free atoms' orbitals, made orthogonal by Löwdin's method, and our own script averages over energy, so counts and shares are approximate.", "A shell's centre is the mean energy of the middle 80% of its filled states, over all its element's atoms, and its marks are the means around their 10% and 90% points. Its count includes its share of the bonds, so a formally empty shell has one too.", "Energies are from the valence-band top, and states are counted down to −12 eV. A shell may have gaps between its marks, so its centre is a mean and needn't be a level. Weight in a distant band can pull a mark far out, and the centre too.", "The shares of the highest filled and the lowest empty state are means over any states that are degenerate with them. Those within 0.3 eV can differ, since a flatter band nearby can outweigh that state.", "The rest of the states lies in shells that aren't named, such as most elements' outer s, or in no orbital, as between the atoms.", "The remaining notes are on the crystal's structure and ground state.", "In a crystal of molecules, the gap in r²SCAN+rVV10 was typically 35 to 45% narrower than by G₀W₀ in our tests."], "caution": "Some of these results are doubtful; see the notes after them.", "values": {"filled_shells": {"C 2p": {"electrons_per_atom": 2.7, "centre_eV": -5.32, "lower_mark_eV": -9.4, "upper_mark_eV": -1.7}, "H 1s": {"electrons_per_atom": 0.6, "centre_eV": -6.06, "lower_mark_eV": -10.1, "upper_mark_eV": -3.2}, "O 2p": {"electrons_per_atom": 4.7, "centre_eV": -3.86, "lower_mark_eV": -8.0, "upper_mark_eV": -1.3}, "N 2p": {"electrons_per_atom": 3.6, "centre_eV": -6.22, "lower_mark_eV": -10.5, "upper_mark_eV": -1.3}, "S 3p": {"electrons_per_atom": 3.5, "centre_eV": -2.41, "lower_mark_eV": -6.4, "upper_mark_eV": 0.0}}, "shares_within_0.3_eV_of_the_valence_band_top_percent": {"S 3p": 85, "N 2p": 5, "C 2p": 4, "O 2p": 3, "H 1s": 1, "the rest": 2}, "shares_within_0.3_eV_of_the_conduction_band_bottom_percent": {"C 2p": 67, "O 2p": 14, "N 2p": 7, "S 3p": 6, "H 1s": 1, "the rest": 4}, "shares_of_the_highest_filled_state_percent": {"S 3p": 84, "N 2p": 5, "C 2p": 4, "O 2p": 3, "H 1s": 1, "the rest": 3}, "shares_of_the_lowest_empty_state_percent": {"C 2p": 68, "O 2p": 14, "N 2p": 6, "S 3p": 5, "H 1s": 2, "the rest": 4}}, "structure": {"cell": {"a": 9.927, "b": 5.481, "c": 13.647, "beta": 112.06}, "sites": [["C", "2a", 0.0191, 0, 0.3814], ["C", "2a", 0.0165, 0.219, 0.3291], ["C", "2a", 0.1039, 0.8702, 0.698], ["C", "2a", 0.0996, 0.4337, 0.5936], ["C", "2a", 0.1519, 0.395, 0.9031], ["C", "2a", 0.2198, 0.5858, 0.6198], ["C", "2a", 0.2223, 0.8065, 0.6715], ["C", "2a", 0.2978, 0.1558, 0.1867], ["C", "2a", 0.3054, 0.9669, 0.269], ["C", "2a", 0.3446, 0.9822, 0.6999], ["C", "2a", 0.3702, 0.7153, 0.9878], ["C", "2a", 0.4547, 0.6203, 0.3536], ["H", "2a", 0.0395, 0.3443, 0.8876], ["H", "2a", 0.1073, 0.2741, 0.3089], ["H", "2a", 0.1126, 0.8796, 0.4019], ["H", "2a", 0.107, 1.0405, 0.7388], ["H", "2a", 0.0983, 0.2624, 0.5539], ["H", "2a", 0.1747, 0.3952, 0.8309], ["H", "2a", 0.1804, 0.4394, 0.1179], ["H", "2a", 0.227, 0.2743, 0.962], ["H", "2a", 0.202, 0.8695, 0.2451], ["H", "2a", 0.3128, 0.5278, 0.6025], ["H", "2a", 0.3204, 0.0633, 0.343], ["H", "2a", 0.3911, 0.7068, 0.9149], ["H", "2a", 0.4063, 0.8895, 0.0273], ["H", "2a", 0.4006, 0.8537, 0.5765], ["H", "2a", 0.4218, 0.5652, 0.0412], ["H", "2a", 0.4847, 0.8185, 0.2388], ["O", "2a", 0.1595, 0.6821, 0.0612], ["O", "2a", 0.1804, 0.2897, 0.1632], ["O", "2a", 0.3676, 0.1298, 0.772], ["O", "2a", 0.3916, 0.1818, 0.1499], ["N", "2a", 0.4239, 0.8018, 0.2845], ["N", "2a", 0.4265, 0.9754, 0.6373], ["S", "2a", 0.1781, 0.699, 0.9555], ["S", "2a", 0.3586, 0.5567, 0.4288]], "relaxed_in": "r²SCAN+rVV10", "starting_structure": "a measured one from the Crystallography Open Database"}, "ground_state": {"method": "r²SCAN+rVV10", "program": "our DFT code", "energy_above_hull_meV_per_atom": 178, "magnetic_order": "none"}, "notes_on_the_results": {"notes": ["What a shell has below the lowest energy that is counted, as in the 2s bands of N, O and F, is left out, so its count can be short. That limit may run through a band here, so the marks and centres of H 1s and N 2p may depend on it.", "The remaining notes are on the crystal's structure and ground state.", "Its volume ends 8% smaller than in the measured structure from which it began. The calculation leaves out thermal and zero-point expansion."]}, "run_times": {"this_property": ["Our DFT code, r²SCAN+rVV10 single point with density of states (72 atoms, 45 k-points, 300-point k-mesh for the density of states): 6.0 min on 16 vCPUs (Intel Xeon)."]}}